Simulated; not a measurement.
{"material": "Re on Ga₂AsP(110)", "family": "semiconductors under one contact", "design": {"semiconductor": "Ga2AsP", "face": "(110)", "contact": "Re"}, "name": "Re on Ga₂AsP(110)", "semiconductor": "Ga2AsP", "semiconductor_face": "(110)", "contact": "Re", "contact_structure": "hcp", "contact_space_group": "P6_3/mmc", "spin": "none, so any magnetic order is left out", "terminating_element": null, "segregated_element": null, "method": "Periodic cells of alternating semiconductor and contact, each with two interfaces and its own orientation of the contact, which takes the strain. The learned potential PET-MAD chose each cell's endings and arrangement. Our DFT code then relaxed all but the semiconductor's middle in r²SCAN (PAW, 480 eV). A barrier joins r²SCAN's Fermi level to the bulk's HSE06 band edges through the electrostatic potential in that middle, with spin–orbit coupling in the valence edge. It and the interface energy are means of the cell's two interfaces. The interface energy is against the bulk semiconductor and the strained contact, whose strain energy is the learned potential's, at the chemical potentials given, which are in the middle of any range that is left free, and against the pure element for any added atoms. That with no reservoir has each cell at the potentials that favour it least, of those that the two crystals allow with the difference between the two mixed elements held as given. A relaxation has settled once its forces are under 0.12 eV/Å and the next step promises under 0.03 eV, or once they are under 0.35 eV/Å and two steps have gained under 0.03 eV.", "check_against_measurements": {"summary": "The calculated electron barriers were compared with 84 published values, for cleanly laid metals and a few silicides on 16 semiconductors, and their difference between two semiconductors under one contact was 0.42 eV off (root mean square), or 0.38 eV without two partly finished cases. Diamond, SiC, GaN and ZnO were then set aside, as their barriers had been 0.6 to 1.2 eV off in separate checks of changing the contact, and on the other eleven it was 0.30 eV off, against 0.58 eV for predicting none, with barriers that were 0.16 eV too low on average, and nearly 0.4 eV on ZnS, ZnTe and CdTe. The difference between two contacts on one III–V crystal was worse than predicting none, and so was that between two nitrides or other such compounds on Si or Ge. On Ge, counting a later comparison, six of the seven contacts that were calculated under 0.35 eV measure 0.49 to 0.60. The ordered alloys, InAs, GaSb, AlSb, AlP, BP, BAs, BeTe, CdSe, the polar faces of CdS, compound contacts on any of these but Si and Ge, hole barriers, interface energies and the effect of changing the face are unchecked.", "properties": {"electron barrier": {"bar": "missed, with an error in a change of 0.42 eV, against a bar of 0.40 and 1.50 for predicting no change, once two partly finished cases are counted", "least_change_taken_as_resolved": "0.45 eV"}}, "failed": {"a barrier's change between two contacts on one III–V crystal": "an error in a change of 0.22 eV, against a bar of 0.40 and 0.17 for predicting no change", "a barrier's change between two nitrides or other such compounds on Si or Ge": "an error in a change of 0.36 eV, against a bar of 0.40 and 0.26 for predicting no change"}}, "notes": ["arsenic's chemical potential is against its layers as r²SCAN relaxed them, which lie much further apart than in grey arsenic", "every interface is clean and at 0 K; the search lets the outer 3 to 4 Å of each crystal mix, which for a reactive metal can take up most or all of the contact, as that may be only 11 Å thick", "the search is short and can miss the lowest arrangement, and the barriers have no image lowering or band bending", "the k-mesh is shifted to leave out the zone's centre, so states at a band's very edge aren't sampled; a negative barrier means that the Fermi level lies in the band, and its size is rough", "VASP supplied the band edges' small steps from the k-mesh to the true extrema, and the spin–orbit shift", "the two mixed elements' chemical potentials differ as the energies of formation of GaAs and GaP do, or as nearly as the contact allows", "Ga₂AsP is an ordered crystal, which stands for the alloy with equal parts"], "electron_barrier_eV": 0.93, "hole_barrier_eV": 0.88, "hse06_band_gap_eV": 1.81, "interface_energy_J_per_m2": 1.38, "interface_energy_with_no_reservoir_J_per_m2": 1.43, "values_are": "means over the cells", "cells_without_a_result": 0, "barrier_standard_error_eV": 0.1, "barrier_standard_error_is": "from the 0.14 eV by which such a contact's cells usually scatter", "chemical_potentials_against_the_elements_eV": {"Ga": -0.44, "As": -0.44, "P": -0.59, "Re": 0.0}, "cells": [{"contact_face": "(10-11)", "contact_strains_percent": [4.8, -0.4], "area_angstrom2": 87.4, "formula": "As29Ga60P32Re84", "electron_barrier_eV": 0.97, "hole_barrier_eV": 0.84, "interface_energy_J_per_m2": 1.18, "k_mesh": [4, 2, 1], "largest_force_eV_per_angstrom": 0.024, "relaxation_settled": true, "thickest_mixed_layer_angstrom": 0.0, "contact_atoms": 84, "contact_atoms_over_3.6_angstrom_from_the_semiconductors": 54, "structure_from_the_learned_potential": {"lattice_angstrom": [[3.93, 5.561, 0.0], [-11.791, 5.561, 0.0], [-2.616, 3.602, 43.905]], "species": ["Re", "Re", "Re", "Re", "Re", "Re", "Re", "Re", "Re", "Re", "Re", "Re", "Re", "Re", "Re", "Re", "Re", "Re", "Re", "Re", "Re", "Re", "Re", "Re", "P", "P", "As", "P", "Ga", "Ga", "P", "Ga", "Ga", "Ga", "Ga", "Ga", "As", "As", "Ga", "As", "As", "P", "P", "P", "P", "Ga", "Ga", "Ga", "Ga", "Ga", "Ga", "Ga", "Ga", "As", "As", "As", "As", "Ga", "P", "Ga", "P", "Ga", "P", "Ga", "P", "As", "Ga", "As", "Ga", "As", "Ga", "As", "Ga", "Ga", "P", "Ga", "P", "Ga", "P", "Ga", "P", "As", "Ga", "As", "Ga", "As", "Ga", "As", "Ga", "Ga", "P", "Ga", "P", "Ga", "P", "Ga", "P", "As", "Ga", "As", "Ga", "As", "Ga", "As", "Ga", "Ga", "P", "Ga", "P", "Ga", "P", "Ga", "P", "As", "As", "As", "As", "Ga", "Ga", "Ga", "Ga", "Ga", "Ga", "Ga", "Ga", "P", "P", "P", "P", "As", "As", "As", "As", "Ga", "Ga", "Ga", "Ga", "Ga", "Ga", "Ga", "P", "P", "Ga", "P", "P", "Re", "Re", "Re", "Re", "Re", "Re", "Re", "Re", "Re", "Re", "Re", "Re", "Re", "Re", "Re", "Re", "Re", "Re", "Re", "Re", "Re", "Re", "Re", "Re", "Re", "Re", "Re", "Re", "Re", "Re", "Re", "Re", "Re", "Re", "Re", "Re", "Re", "Re", "Re", "Re", "Re", "Re", "Re", "Re", "Re", "Re", "Re", "Re", "Re", "Re", "Re", "Re", "Re", "Re", "Re", "Re", "Re", "Re", "Re", "Re"], "cartesian_positions_angstrom": [[-10.084, 5.676, -18.017], [-4.164, 2.898, -18.013], [0.39, 5.665, -18.011], [-4.829, 5.678, -18.01], [-5.468, 8.44, -18.0], [1.068, 2.878, -17.991], [-7.419, 4.92, -17.639], [-2.812, 7.734, -17.65], [3.05, 4.977, -17.619], [-1.533, 2.156, -17.613], [-2.197, 4.961, -17.622], [-8.059, 7.736, -17.55], [-6.864, 9.566, -15.959], [-0.359, 3.955, -15.929], [-5.585, 3.992, -15.904], [-0.944, 6.813, -15.871], [-6.225, 6.766, -15.862], [0.348, 1.242, -15.735], [-8.933, 5.991, -15.721], [-3.626, 6.118, -15.696], [-3.024, 3.256, -15.653], [-9.618, 8.819, -15.641], [-4.311, 8.817, -15.629], [1.585, 6.008, -15.644], [-2.491, 7.879, -14.342], [-1.381, 2.168, -14.315], [-1.939, 5.061, -14.196], [-6.04, 8.289, -14.108], [-8.308, 10.458, -14.068], [-7.329, 5.138, -14.021], [-9.801, 7.246, -13.909], [-4.632, 4.935, -13.742], [0.619, 4.976, -13.659], [-1.835, 2.708, -11.95], [-2.115, 8.175, -11.892], [-5.888, 8.583, -11.792], [-7.763, 4.326, -11.741], [-7.956, 9.823, -11.724], [-9.721, 8.129, -11.68], [-3.989, 3.931, -11.691], [0.148, 4.048, -11.561], [-5.842, 7.037, -9.921], [-2.012, 6.849, -9.913], [-1.961, 1.443, -9.874], [-9.798, 6.871, -9.725], [-3.978, 5.543, -9.831], [0.035, 5.647, -9.758], [-7.906, 11.2, -9.751], [-7.769, 5.674, -9.758], [-1.975, 8.234, -7.914], [-5.86, 8.32, -7.897], [-1.967, 2.768, -7.882], [-9.823, 8.295, -7.825], [-3.967, 4.145, -7.855], [-7.812, 4.17, -7.86], [-7.858, 9.717, -7.843], [0.011, 4.185, -7.826], [-7.841, 5.608, -5.887], [-5.887, 6.968, -5.924], [-3.943, 5.6, -5.891], [-1.974, 6.936, -5.915], [-0.001, 0.049, -5.884], [-9.82, 6.938, -5.885], [0.003, 5.621, -5.871], [-1.962, 1.403, -5.919], [-7.861, 4.171, -3.931], [-5.896, 8.293, -3.931], [-3.93, 4.171, -3.931], [-1.965, 8.293, -3.931], [-7.861, 9.732, -3.931], [-9.826, 8.293, -3.931], [0.0, 4.171, -3.931], [-1.965, 2.732, -3.931], [-7.861, 5.61, -1.965], [-5.896, 6.951, -1.965], [-3.93, 5.61, -1.965], [-1.965, 6.951, -1.965], [0.0, 0.049, -1.965], [-9.826, 6.951, -1.965], [0.0, 5.61, -1.965], [-1.965, 1.39, -1.965], [-7.861, 4.171, 0.0], [-5.896, 8.293, 0.0], [-3.93, 4.171, 0.0], [-1.965, 8.293, 0.0], [-7.861, 9.732, 0.0], [-9.826, 8.293, 0.0], [0.0, 4.171, 0.0], [-1.965, 2.732, 0.0], [-7.861, 5.61, 1.965], [-5.896, 6.951, 1.965], [-3.93, 5.61, 1.965], [-1.965, 6.951, 1.965], [0.0, 0.049, 1.965], [-9.826, 6.951, 1.965], [0.0, 5.61, 1.965], [-1.965, 1.39, 1.965], [-7.861, 4.171, 3.931], [-5.896, 8.293, 3.931], [-3.93, 4.171, 3.931], [-1.965, 8.293, 3.931], [-7.861, 9.732, 3.931], [-9.826, 8.293, 3.931], [0.0, 4.171, 3.931], [-1.965, 2.732, 3.931], [-7.851, 5.608, 5.887], [-5.892, 6.959, 5.906], [-3.943, 5.599, 5.89], [-1.977, 6.938, 5.911], [-0.009, 0.043, 5.888], [-9.829, 6.935, 5.891], [-0.003, 5.612, 5.883], [-1.969, 1.396, 5.917], [-7.873, 9.707, 7.845], [0.0, 4.17, 7.842], [-3.966, 4.14, 7.849], [-7.833, 4.178, 7.861], [-5.873, 8.317, 7.862], [-9.839, 8.282, 7.842], [-1.974, 2.749, 7.887], [-1.985, 8.246, 7.902], [-7.812, 5.687, 9.763], [-7.936, 11.18, 9.761], [0.024, 5.599, 9.794], [-3.962, 5.549, 9.813], [-9.854, 6.888, 9.776], [-5.856, 7.01, 9.856], [-1.998, 6.857, 9.884], [-1.978, 1.425, 9.882], [-3.972, 3.936, 11.677], [-7.79, 4.29, 11.713], [0.098, 4.119, 11.714], [-7.977, 9.764, 11.711], [-5.894, 8.535, 11.699], [-9.757, 8.124, 11.768], [-2.138, 8.155, 11.883], [-1.86, 2.688, 11.955], [0.17, 5.402, 13.698], [-4.149, 4.876, 13.792], [-7.365, 4.958, 14.011], [-5.856, 8.115, 13.974], [-9.674, 7.185, 13.979], [-8.497, 10.292, 14.038], [-2.538, 7.559, 14.262], [-1.461, 2.149, 14.318], [0.387, 1.08, 15.511], [-6.067, 6.524, 15.606], [-0.872, 6.636, 15.642], [-5.491, 3.798, 15.643], [-0.278, 3.811, 15.673], [-6.747, 9.453, 15.691], [-4.221, 8.589, 15.742], [1.682, 5.874, 15.783], [-9.514, 8.644, 15.846], [-8.847, 5.864, 15.859], [-3.504, 5.906, 15.913], [-2.992, 3.039, 15.93], [-7.639, 7.668, 17.493], [-1.731, 4.887, 17.56], [-8.297, 10.513, 17.579], [-6.988, 4.886, 17.588], [-1.068, 2.122, 17.612], [-2.362, 7.723, 17.624], [-4.964, 6.975, 17.944], [-10.232, 6.967, 17.933], [0.274, 6.972, 17.974], [0.926, 4.187, 17.964], [-5.623, 9.739, 17.971], [-4.318, 4.203, 18.002], [2.121, 5.996, 19.692], [-2.472, 3.221, 19.704], [-3.129, 6.01, 19.701], [-3.766, 8.789, 19.704], [-8.373, 6.026, 19.675], [-9.022, 8.773, 19.672], [-0.532, 5.266, 20.037], [-1.177, 8.051, 20.059], [-5.778, 5.278, 20.028], [-6.428, 8.051, 20.011], [-7.076, 10.835, 20.024], [0.131, 2.486, 20.034], [0.668, 7.079, 21.764], [-3.922, 4.316, 21.754], [-4.582, 7.095, 21.749], [-5.232, 9.871, 21.741], [-9.813, 7.092, 21.746], [1.322, 4.309, 21.753], [-1.947, 6.364, 22.126], [-6.534, 3.587, 22.126], [-7.193, 6.373, 22.105], [-7.849, 9.146, 22.104], [-0.64, 0.805, 22.117], [-1.296, 3.59, 22.125], [-4.683, 2.622, 23.85], [-5.34, 5.41, 23.832], [-5.986, 8.196, 23.836], [-10.586, 5.405, 23.827], [0.553, 2.622, 23.83], [-0.102, 5.407, 23.852], [-3.39, 7.444, 24.177], [-7.98, 4.68, 24.166], [-8.634, 7.463, 24.168], [2.492, 4.682, 24.178], [-2.083, 1.881, 24.187], [-2.761, 4.669, 24.175]]}, "structure_relaxed_in_r2scan": {"lattice_angstrom": [[3.93, 5.561, 0.0], [-11.791, 5.561, 0.0], [-2.537, 3.575, 43.849]], "species": ["Re", "Re", "Re", "Re", "Re", "Re", "Re", "Re", "Re", "Re", "Re", "Re", "Re", "Re", "Re", "Re", "Re", "Re", "Re", "Re", "Re", "Re", "Re", "Re", "P", "P", "As", "P", "Ga", "Ga", "P", "Ga", "Ga", "Ga", "Ga", "Ga", "As", "As", "Ga", "As", "As", "P", "P", "P", "P", "Ga", "Ga", "Ga", "Ga", "Ga", "Ga", "Ga", "Ga", "As", "As", "As", "As", "Ga", "P", "Ga", "P", "Ga", "P", "Ga", "P", "As", "Ga", "As", "Ga", "As", "Ga", "As", "Ga", "Ga", "P", "Ga", "P", "Ga", "P", "Ga", "P", "As", "Ga", "As", "Ga", "As", "Ga", "As", "Ga", "Ga", "P", "Ga", "P", "Ga", "P", "Ga", "P", "As", "Ga", "As", "Ga", "As", "Ga", "As", "Ga", "Ga", "P", "Ga", "P", "Ga", "P", "Ga", "P", "As", "As", "As", "As", "Ga", "Ga", "Ga", "Ga", "Ga", "Ga", "Ga", "Ga", "P", "P", "P", "P", "As", "As", "As", "As", "Ga", "Ga", "Ga", "Ga", "Ga", "Ga", "Ga", "P", "P", "Ga", "P", "P", "Re", "Re", "Re", "Re", "Re", "Re", "Re", "Re", "Re", "Re", "Re", "Re", "Re", "Re", "Re", "Re", "Re", "Re", "Re", "Re", "Re", "Re", "Re", "Re", "Re", "Re", "Re", "Re", "Re", "Re", "Re", "Re", "Re", "Re", "Re", "Re", "Re", "Re", "Re", "Re", "Re", "Re", "Re", "Re", "Re", "Re", "Re", "Re", "Re", "Re", "Re", "Re", "Re", "Re", "Re", "Re", "Re", "Re", "Re", "Re"], "cartesian_positions_angstrom": [[-10.047, 5.706, -17.958], [-4.125, 2.935, -17.993], [0.438, 5.691, -18.004], [-4.795, 5.696, -18.006], [-5.406, 8.466, -17.976], [1.111, 2.874, -17.951], [-7.424, 4.9, -17.656], [-2.802, 7.709, -17.68], [3.038, 4.969, -17.64], [-1.532, 2.166, -17.611], [-2.184, 4.939, -17.649], [-8.049, 7.707, -17.521], [-6.884, 9.521, -15.988], [-0.349, 3.978, -15.908], [-5.559, 3.977, -15.918], [-0.914, 6.778, -15.87], [-6.224, 6.728, -15.872], [0.385, 1.235, -15.767], [-8.932, 5.93, -15.667], [-3.626, 6.072, -15.719], [-3.063, 3.272, -15.661], [-9.647, 8.848, -15.633], [-4.322, 8.786, -15.642], [1.579, 6.039, -15.657], [-2.489, 7.874, -14.347], [-1.332, 2.217, -14.345], [-1.908, 5.086, -14.179], [-6.043, 8.273, -14.127], [-8.265, 10.457, -14.074], [-7.288, 5.141, -13.972], [-9.808, 7.246, -13.911], [-4.715, 5.135, -13.715], [0.706, 4.904, -13.675], [-1.861, 2.753, -11.958], [-2.117, 8.16, -11.873], [-5.918, 8.549, -11.772], [-7.791, 4.291, -11.734], [-7.965, 9.829, -11.731], [-9.744, 8.144, -11.659], [-4.023, 3.961, -11.73], [0.129, 4.068, -11.549], [-5.859, 7.022, -9.898], [-2.019, 6.851, -9.882], [-1.966, 1.468, -9.88], [-9.804, 6.871, -9.714], [-3.986, 5.533, -9.844], [0.035, 5.67, -9.763], [-7.918, 11.216, -9.765], [-7.785, 5.657, -9.763], [-1.984, 8.231, -7.902], [-5.871, 8.315, -7.891], [-1.971, 2.778, -7.886], [-9.829, 8.299, -7.824], [-3.975, 4.151, -7.855], [-7.822, 4.171, -7.85], [-7.863, 9.728, -7.852], [0.01, 4.197, -7.832], [-7.849, 5.611, -5.89], [-5.893, 6.969, -5.913], [-3.948, 5.6, -5.896], [-1.977, 6.936, -5.902], [-0.006, 0.049, -5.892], [-9.825, 6.944, -5.881], [0.002, 5.621, -5.876], [-1.964, 1.408, -5.916], [-7.861, 4.171, -3.931], [-5.896, 8.293, -3.931], [-3.93, 4.171, -3.931], [-1.965, 8.293, -3.931], [-7.861, 9.732, -3.931], [-9.826, 8.293, -3.931], [0.0, 4.171, -3.931], [-1.965, 2.732, -3.931], [-7.861, 5.61, -1.965], [-5.896, 6.951, -1.965], [-3.93, 5.61, -1.965], [-1.965, 6.951, -1.965], [0.0, 0.049, -1.965], [-9.826, 6.951, -1.965], [0.0, 5.61, -1.965], [-1.965, 1.39, -1.965], [-7.861, 4.171, 0.0], [-5.896, 8.293, 0.0], [-3.93, 4.171, 0.0], [-1.965, 8.293, 0.0], [-7.861, 9.732, 0.0], [-9.826, 8.293, 0.0], [0.0, 4.171, 0.0], [-1.965, 2.732, 0.0], [-7.861, 5.61, 1.965], [-5.896, 6.951, 1.965], [-3.93, 5.61, 1.965], [-1.965, 6.951, 1.965], [0.0, 0.049, 1.965], [-9.826, 6.951, 1.965], [0.0, 5.61, 1.965], [-1.965, 1.39, 1.965], [-7.861, 4.171, 3.931], [-5.896, 8.293, 3.931], [-3.93, 4.171, 3.931], [-1.965, 8.293, 3.931], [-7.861, 9.732, 3.931], [-9.826, 8.293, 3.931], [0.0, 4.171, 3.931], [-1.965, 2.732, 3.931], [-7.856, 5.612, 5.89], [-5.897, 6.964, 5.898], [-3.948, 5.603, 5.895], [-1.98, 6.943, 5.907], [-0.016, 0.047, 5.892], [-9.835, 6.941, 5.886], [-0.008, 5.615, 5.887], [-1.974, 1.403, 5.915], [-7.882, 9.72, 7.845], [-0.008, 4.18, 7.844], [-3.972, 4.156, 7.855], [-7.837, 4.186, 7.86], [-5.882, 8.326, 7.854], [-9.849, 8.287, 7.84], [-1.986, 2.754, 7.893], [-1.988, 8.248, 7.905], [-7.822, 5.7, 9.761], [-7.949, 11.192, 9.769], [0.018, 5.601, 9.811], [-3.975, 5.564, 9.826], [-9.861, 6.89, 9.759], [-5.869, 7.023, 9.837], [-2.001, 6.864, 9.88], [-1.992, 1.44, 9.883], [-3.994, 3.976, 11.705], [-7.798, 4.307, 11.711], [0.082, 4.102, 11.719], [-7.997, 9.779, 11.718], [-5.902, 8.555, 11.665], [-9.777, 8.126, 11.75], [-2.142, 8.155, 11.886], [-1.904, 2.69, 11.981], [0.222, 5.546, 13.613], [-4.206, 5.036, 13.782], [-7.406, 4.978, 13.999], [-5.843, 8.081, 13.953], [-9.66, 7.2, 14.006], [-8.556, 10.328, 14.028], [-2.62, 7.519, 14.263], [-1.474, 2.171, 14.35], [0.402, 1.099, 15.532], [-6.038, 6.491, 15.581], [-0.86, 6.639, 15.569], [-5.457, 3.795, 15.625], [-0.243, 3.883, 15.64], [-6.725, 9.524, 15.616], [-4.261, 8.613, 15.742], [1.692, 5.892, 15.842], [-9.496, 8.672, 15.865], [-8.819, 5.903, 15.887], [-3.493, 5.9, 15.977], [-3.028, 3.051, 15.933], [-7.637, 7.703, 17.443], [-1.687, 4.929, 17.558], [-8.266, 10.533, 17.587], [-6.967, 4.912, 17.607], [-1.05, 2.172, 17.612], [-2.347, 7.74, 17.619], [-5.0, 6.981, 17.898], [-10.288, 6.938, 17.898], [0.232, 6.928, 17.921], [0.892, 4.172, 17.939], [-5.644, 9.726, 17.911], [-4.373, 4.192, 17.985], [2.152, 6.045, 19.677], [-2.431, 3.258, 19.67], [-3.074, 6.048, 19.665], [-3.727, 8.84, 19.678], [-8.313, 6.07, 19.644], [-8.952, 8.823, 19.63], [-0.534, 5.24, 20.026], [-1.18, 8.022, 20.03], [-5.779, 5.255, 20.008], [-6.424, 8.04, 19.985], [-7.082, 10.812, 19.997], [0.123, 2.461, 20.007], [0.752, 7.108, 21.734], [-3.842, 4.344, 21.73], [-4.497, 7.121, 21.703], [-5.15, 9.907, 21.708], [-9.737, 7.136, 21.704], [1.409, 4.336, 21.726], [-1.933, 6.32, 22.092], [-6.51, 3.546, 22.08], [-7.177, 6.344, 22.06], [-7.835, 9.116, 22.064], [-0.628, 0.754, 22.082], [-1.285, 3.547, 22.086], [-4.588, 2.633, 23.804], [-5.237, 5.441, 23.788], [-5.878, 8.205, 23.791], [-10.479, 5.425, 23.788], [0.648, 2.636, 23.795], [-0.011, 5.421, 23.807], [-3.335, 7.397, 24.132], [-7.916, 4.623, 24.111], [-8.58, 7.41, 24.117], [2.512, 4.62, 24.149], [-2.044, 1.826, 24.155], [-2.716, 4.605, 24.134]]}}, {"contact_face": "(10-10)", "contact_strains_percent": [2.5, -3.7], "area_angstrom2": 109.3, "formula": "As36Ga75P41Re108", "electron_barrier_eV": 0.88, "hole_barrier_eV": 0.92, "interface_energy_J_per_m2": 1.58, "k_mesh": [4, 2, 1], "largest_force_eV_per_angstrom": 0.094, "relaxation_settled": true, "thickest_mixed_layer_angstrom": 0.0, "contact_atoms": 108, "contact_atoms_over_3.6_angstrom_from_the_semiconductors": 72, "structure_from_the_learned_potential": {"lattice_angstrom": [[-7.861, 5.561, 0.0], [-3.93, -11.122, 0.0], [-1.976, 6.324, 44.021]], "species": ["Re", "Re", "Re", "Re", "Re", "Re", "Re", "Re", "Re", "Re", "Re", "Re", "Re", "Re", "Re", "Re", "Re", "Re", "Re", "Re", "Re", "Re", "Re", "Re", "Re", "Re", "Re", "Re", "Re", "Re", "Re", "Re", "Re", "Re", "Re", "Re", "P", "P", "P", "As", "Ga", "Ga", "P", "P", "P", "Ga", "Ga", "Ga", "Ga", "Ga", "As", "Ga", "As", "Ga", "Ga", "As", "As", "As", "P", "P", "P", "Ga", "P", "P", "Ga", "Ga", "Ga", "Ga", "Ga", "Ga", "Ga", "Ga", "Ga", "As", "As", "As", "As", "As", "Ga", "P", "Ga", "P", "Ga", "P", "Ga", "P", "Ga", "P", "As", "Ga", "As", "Ga", "As", "Ga", "As", "Ga", "As", "Ga", "Ga", "P", "Ga", "P", "Ga", "P", "Ga", "P", "Ga", "P", "As", "Ga", "As", "Ga", "As", "Ga", "As", "Ga", "As", "Ga", "Ga", "P", "Ga", "P", "Ga", "P", "Ga", "P", "Ga", "P", "As", "Ga", "As", "Ga", "As", "Ga", "As", "Ga", "As", "Ga", "Ga", "P", "Ga", "P", "Ga", "P", "Ga", "P", "Ga", "P", "As", "As", "As", "As", "As", "Ga", "Ga", "Ga", "Ga", "Ga", "Ga", "Ga", "Ga", "Ga", "P", "Ga", "P", "P", "P", "P", "As", "Ga", "As", "As", "Ga", "As", "Ga", "Ga", "As", "Ga", "Ga", "Ga", "P", "P", "Ga", "P", "Ga", "Ga", "P", "P", "Re", "Re", "Re", "Re", "Re", "Re", "Re", "Re", "Re", "Re", "Re", "Re", "Re", "Re", "Re", "Re", "Re", "Re", "Re", "Re", "Re", "Re", "Re", "Re", "Re", "Re", "Re", "Re", "Re", "Re", "Re", "Re", "Re", "Re", "Re", "Re", "Re", "Re", "Re", "Re", "Re", "Re", "Re", "Re", "Re", "Re", "Re", "Re", "Re", "Re", "Re", "Re", "Re", "Re", "Re", "Re", "Re", "Re", "Re", "Re", "Re", "Re", "Re", "Re", "Re", "Re", "Re", "Re", "Re", "Re", "Re", "Re"], "cartesian_positions_angstrom": [[-4.689, -4.233, -18.89], [-7.34, 0.717, -18.88], [-3.38, -6.714, -18.875], [-3.364, 2.535, -18.872], [-8.626, -6.103, -18.864], [-8.614, 3.187, -18.863], [-6.017, -1.758, -18.857], [-2.06, 0.084, -18.858], [-9.934, -3.625, -18.824], [-6.005, -6.4, -18.115], [-4.689, 0.402, -18.102], [-2.066, -4.54, -18.088], [-6.018, 2.852, -18.078], [-7.312, -3.94, -18.052], [-3.371, -2.083, -18.054], [-8.632, -1.464, -18.045], [-7.292, 5.344, -18.046], [-4.689, -8.864, -18.038], [-7.946, -7.409, -16.56], [-4.053, -5.485, -16.554], [-6.7, -0.44, -16.53], [-1.384, -1.127, -16.511], [-5.353, -3.063, -16.504], [-7.982, 1.972, -16.509], [-2.724, 1.302, -16.48], [-10.603, -2.363, -16.452], [-9.214, -4.89, -16.425], [-4.113, -0.868, -15.803], [-6.64, -5.23, -15.756], [-5.371, -7.652, -15.756], [-9.329, -0.176, -15.72], [-7.96, -2.664, -15.685], [-6.583, 4.091, -15.69], [-5.324, 1.628, -15.668], [-2.741, -3.333, -15.622], [-3.956, -10.064, -15.618], [-5.956, -1.784, -14.56], [-9.832, -3.586, -14.374], [-2.411, -1.413, -14.328], [-4.885, -4.226, -14.226], [-8.356, -6.351, -14.215], [-3.46, -6.546, -14.21], [-5.686, -9.319, -14.078], [-6.816, 2.385, -14.026], [-8.978, 1.526, -13.957], [-8.077, 4.97, -13.742], [-8.07, -0.832, -13.72], [-3.894, 0.624, -13.691], [-5.673, -2.777, -11.986], [-9.832, -2.997, -11.889], [-7.921, -7.015, -11.917], [-5.846, -8.343, -11.863], [-3.829, -6.994, -11.842], [-1.906, -2.819, -11.74], [-6.01, 2.764, -11.706], [-3.835, -1.2, -11.766], [-7.816, -1.633, -11.548], [-7.894, 4.24, -11.484], [-5.832, -4.196, -9.973], [-9.82, -4.221, -9.851], [-1.965, -4.19, -9.807], [-7.833, -5.526, -9.933], [-2.001, 1.484, -9.826], [-5.915, 1.348, -9.818], [-3.894, -5.534, -9.851], [-7.88, 0.027, -9.757], [-3.906, 0.066, -9.73], [-0.06, 0.171, -9.644], [-5.874, -2.881, -7.929], [-9.803, -2.834, -7.884], [-5.897, 2.754, -7.877], [-1.963, -2.834, -7.832], [-5.906, -8.341, -7.847], [-7.864, -6.919, -7.913], [-3.91, -6.962, -7.883], [-7.832, -1.424, -7.828], [-3.929, -1.413, -7.826], [-7.875, 4.176, -7.8], [-7.864, -5.514, -5.906], [-5.89, 1.403, -5.91], [-7.842, 0.043, -5.881], [-9.827, -4.168, -5.908], [-3.925, -5.523, -5.901], [-1.973, 1.402, -5.905], [-3.935, 0.052, -5.878], [-5.891, -4.182, -5.924], [-3.934, -11.057, -5.86], [-1.957, -4.19, -5.889], [-7.861, -6.951, -3.931], [-5.896, 2.732, -3.931], [-7.861, -1.39, -3.931], [-9.826, -2.83, -3.931], [-3.93, -6.951, -3.931], [-5.896, -8.391, -3.931], [-3.93, -1.39, -3.931], [-5.896, -2.83, -3.931], [-7.861, 4.171, -3.931], [-1.965, -2.83, -3.931], [-7.861, -5.512, -1.965], [-5.896, 1.39, -1.965], [-7.861, 0.049, -1.965], [-9.826, -4.171, -1.965], [-3.93, -5.512, -1.965], [-1.965, 1.39, -1.965], [-3.93, 0.049, -1.965], [-5.896, -4.171, -1.965], [-3.93, -11.073, -1.965], [-1.965, -4.171, -1.965], [-7.861, -6.951, 0.0], [-5.896, 2.732, 0.0], [-7.861, -1.39, 0.0], [-9.826, -2.83, 0.0], [-3.93, -6.951, 0.0], [-5.896, -8.391, 0.0], [-3.93, -1.39, 0.0], [-5.896, -2.83, 0.0], [-7.861, 4.171, 0.0], [-1.965, -2.83, 0.0], [-7.861, -5.512, 1.965], [-5.896, 1.39, 1.965], [-7.861, 0.049, 1.965], [-9.826, -4.171, 1.965], [-3.93, -5.512, 1.965], [-1.965, 1.39, 1.965], [-3.93, 0.049, 1.965], [-5.896, -4.171, 1.965], [-3.93, -11.073, 1.965], [-1.965, -4.171, 1.965], [-7.861, -6.951, 3.931], [-5.896, 2.732, 3.931], [-7.861, -1.39, 3.931], [-9.826, -2.83, 3.931], [-3.93, -6.951, 3.931], [-5.896, -8.391, 3.931], [-3.93, -1.39, 3.931], [-5.896, -2.83, 3.931], [-7.861, 4.171, 3.931], [-1.965, -2.83, 3.931], [-7.865, -5.506, 5.863], [-5.893, 1.375, 5.893], [-7.862, 0.038, 5.898], [-9.839, -4.173, 5.896], [-3.941, -5.51, 5.896], [-1.963, 1.385, 5.893], [-3.925, 0.039, 5.889], [-5.904, -4.169, 5.906], [-3.937, -11.088, 5.901], [-1.966, -4.182, 5.912], [-7.855, -6.944, 7.812], [-3.927, -1.426, 7.845], [-7.871, -1.416, 7.869], [-7.861, 4.141, 7.877], [-3.951, -6.914, 7.897], [-9.87, -2.799, 7.833], [-5.89, 2.734, 7.837], [-5.886, -8.393, 7.848], [-5.892, -2.833, 7.878], [-1.961, -2.864, 7.895], [-7.902, -5.357, 9.646], [-3.945, 0.016, 9.781], [-7.85, 0.036, 9.81], [-7.829, 5.519, 9.874], [-1.96, 1.279, 9.756], [-3.95, -5.507, 9.905], [-9.887, -4.127, 9.797], [-5.908, 1.353, 9.791], [-5.889, -4.138, 9.9], [-1.943, -4.196, 9.909], [-7.983, -6.972, 11.391], [-6.051, -8.404, 11.571], [-3.852, -1.41, 11.744], [-7.819, -1.384, 11.801], [-9.797, -2.798, 11.769], [-4.034, -7.07, 11.812], [-5.893, 2.609, 11.787], [-1.907, -2.838, 11.878], [-7.779, 4.191, 11.956], [-5.86, -2.842, 11.93], [-7.814, -6.238, 13.586], [-11.647, -5.124, 13.695], [-2.935, 2.238, 13.822], [-5.164, 1.469, 13.885], [-3.416, -0.555, 13.956], [-9.624, -3.859, 13.925], [-4.523, -6.483, 14.086], [-7.63, -0.847, 14.113], [-2.288, -3.619, 14.094], [-5.982, -3.688, 14.247], [-5.419, -9.767, 15.442], [-7.932, -4.66, 15.458], [-4.045, -2.838, 15.514], [-5.442, -0.323, 15.556], [-6.601, -7.237, 15.551], [-2.714, -5.384, 15.572], [-6.672, 2.127, 15.61], [-9.314, -2.215, 15.617], [-7.992, 4.47, 15.746], [-10.605, -4.451, 16.261], [-5.31, -5.042, 16.269], [-6.69, -2.482, 16.29], [-1.429, -3.164, 16.354], [-9.28, -6.857, 16.36], [-4.074, 1.8, 16.393], [-4.034, -7.604, 16.392], [-2.736, -0.71, 16.426], [-8.014, -0.008, 16.461], [-8.64, -3.467, 17.868], [-7.302, -5.945, 17.87], [-3.413, -4.095, 17.879], [-6.022, -8.446, 17.912], [-4.734, -1.608, 17.92], [-6.004, 0.863, 17.934], [-0.755, 0.216, 17.942], [-9.962, -1.01, 17.979], [-7.307, 3.309, 17.986], [-6.023, -3.786, 18.661], [-9.924, -5.629, 18.694], [-4.704, -6.27, 18.693], [-4.69, 3.03, 18.72], [-3.398, 0.535, 18.73], [-3.383, -8.761, 18.716], [-2.091, -1.947, 18.742], [-7.333, -1.315, 18.739], [-8.657, 1.164, 18.764], [-9.292, -2.25, 20.33], [-7.973, 4.558, 20.344], [-7.972, -4.719, 20.303], [-6.662, 2.084, 20.356], [-6.661, -7.186, 20.317], [-2.76, -5.327, 20.341], [-5.36, -0.394, 20.344], [-5.358, -9.658, 20.339], [-4.067, -2.862, 20.321], [-10.594, -4.41, 21.139], [-1.435, -3.163, 21.155], [-9.285, -6.872, 21.137], [-7.983, -0.084, 21.147], [-4.048, 1.776, 21.142], [-4.048, -7.496, 21.131], [-6.669, -2.565, 21.131], [-2.737, -0.699, 21.146], [-5.364, -5.023, 21.123], [-8.631, -3.489, 22.729], [-7.326, 3.325, 22.738], [-7.323, -5.946, 22.728], [-6.017, 0.845, 22.74], [-6.013, -8.414, 22.734], [-9.944, -1.009, 22.735], [-4.702, -1.634, 22.739], [-0.772, 0.227, 22.742], [-3.4, -4.092, 22.742], [-9.943, -5.644, 23.551], [-8.644, 1.158, 23.538], [-4.696, 3.015, 23.535], [-7.317, -1.33, 23.528], [-3.4, 0.538, 23.536], [-3.393, -8.73, 23.533], [-6.002, -3.795, 23.55], [-2.09, -1.931, 23.557], [-4.701, -6.256, 23.537]]}, "structure_relaxed_in_r2scan": {"lattice_angstrom": [[-7.861, 5.561, 0.0], [-3.93, -11.122, 0.0], [-1.988, 6.31, 44.045]], "species": ["Re", "Re", "Re", "Re", "Re", "Re", "Re", "Re", "Re", "Re", "Re", "Re", "Re", "Re", "Re", "Re", "Re", "Re", "Re", "Re", "Re", "Re", "Re", "Re", "Re", "Re", "Re", "Re", "Re", "Re", "Re", "Re", "Re", "Re", "Re", "Re", "P", "P", "P", "As", "Ga", "Ga", "P", "P", "P", "Ga", "Ga", "Ga", "Ga", "Ga", "As", "Ga", "As", "Ga", "Ga", "As", "As", "As", "P", "P", "P", "Ga", "P", "P", "Ga", "Ga", "Ga", "Ga", "Ga", "Ga", "Ga", "Ga", "Ga", "As", "As", "As", "As", "As", "Ga", "P", "Ga", "P", "Ga", "P", "Ga", "P", "Ga", "P", "As", "Ga", "As", "Ga", "As", "Ga", "As", "Ga", "As", "Ga", "Ga", "P", "Ga", "P", "Ga", "P", "Ga", "P", "Ga", "P", "As", "Ga", "As", "Ga", "As", "Ga", "As", "Ga", "As", "Ga", "Ga", "P", "Ga", "P", "Ga", "P", "Ga", "P", "Ga", "P", "As", "Ga", "As", "Ga", "As", "Ga", "As", "Ga", "As", "Ga", "Ga", "P", "Ga", "P", "Ga", "P", "Ga", "P", "Ga", "P", "As", "As", "As", "As", "As", "Ga", "Ga", "Ga", "Ga", "Ga", "Ga", "Ga", "Ga", "Ga", "P", "Ga", "P", "P", "P", "P", "As", "Ga", "As", "As", "Ga", "As", "Ga", "Ga", "As", "Ga", "Ga", "Ga", "P", "P", "Ga", "P", "Ga", "Ga", "P", "P", "Re", "Re", "Re", "Re", "Re", "Re", "Re", "Re", "Re", "Re", "Re", "Re", "Re", "Re", "Re", "Re", "Re", "Re", "Re", "Re", "Re", "Re", "Re", "Re", "Re", "Re", "Re", "Re", "Re", "Re", "Re", "Re", "Re", "Re", "Re", "Re", "Re", "Re", "Re", "Re", "Re", "Re", "Re", "Re", "Re", "Re", "Re", "Re", "Re", "Re", "Re", "Re", "Re", "Re", "Re", "Re", "Re", "Re", "Re", "Re", "Re", "Re", "Re", "Re", "Re", "Re", "Re", "Re", "Re", "Re", "Re", "Re"], "cartesian_positions_angstrom": [[-4.692, -4.219, -18.899], [-7.316, 0.737, -18.886], [-3.37, -6.675, -18.895], [-3.351, 2.57, -18.886], [-8.617, -6.082, -18.886], [-8.601, 3.202, -18.871], [-5.994, -1.744, -18.867], [-2.061, 0.101, -18.897], [-9.913, -3.608, -18.866], [-5.988, -6.379, -18.136], [-4.666, 0.426, -18.096], [-2.05, -4.515, -18.072], [-6.022, 2.89, -18.07], [-7.308, -3.92, -18.087], [-3.347, -2.069, -18.056], [-8.605, -1.46, -18.032], [-7.298, 5.373, -18.046], [-4.687, -8.862, -18.045], [-7.954, -7.399, -16.56], [-4.032, -5.49, -16.549], [-6.681, -0.423, -16.537], [-1.4, -1.106, -16.555], [-5.352, -3.05, -16.485], [-7.966, 2.001, -16.476], [-2.69, 1.321, -16.492], [-10.578, -2.368, -16.525], [-9.227, -4.86, -16.489], [-4.125, -0.864, -15.825], [-6.666, -5.213, -15.799], [-5.364, -7.598, -15.751], [-9.329, -0.157, -15.723], [-7.961, -2.653, -15.686], [-6.56, 4.114, -15.672], [-5.309, 1.651, -15.648], [-2.756, -3.319, -15.614], [-3.927, -10.027, -15.645], [-5.975, -1.763, -14.544], [-9.807, -3.608, -14.399], [-2.351, -1.35, -14.381], [-4.911, -4.244, -14.208], [-8.412, -6.269, -14.21], [-3.405, -6.574, -14.211], [-5.691, -9.32, -14.115], [-6.821, 2.388, -14.01], [-9.006, 1.547, -13.941], [-8.008, 5.023, -13.732], [-8.195, -0.87, -13.693], [-3.931, 0.586, -13.664], [-5.703, -2.758, -11.956], [-9.841, -3.052, -11.87], [-7.929, -7.008, -11.918], [-5.877, -8.376, -11.883], [-3.839, -7.023, -11.864], [-1.907, -2.812, -11.742], [-6.02, 2.764, -11.706], [-3.839, -1.216, -11.765], [-7.852, -1.634, -11.529], [-7.894, 4.254, -11.48], [-5.847, -4.205, -9.959], [-9.821, -4.239, -9.811], [-1.97, -4.198, -9.81], [-7.839, -5.545, -9.926], [-2.001, 1.478, -9.814], [-5.914, 1.343, -9.817], [-3.904, -5.547, -9.878], [-7.881, 0.031, -9.749], [-3.904, 0.06, -9.736], [-0.064, 0.162, -9.626], [-5.88, -2.885, -7.931], [-9.807, -2.836, -7.876], [-5.896, 2.742, -7.877], [-1.973, -2.843, -7.839], [-5.909, -8.346, -7.845], [-7.867, -6.926, -7.9], [-3.914, -6.962, -7.89], [-7.837, -1.423, -7.82], [-3.935, -1.413, -7.823], [-7.879, 4.16, -7.79], [-7.865, -5.514, -5.908], [-5.89, 1.399, -5.903], [-7.845, 0.045, -5.884], [-9.828, -4.17, -5.898], [-3.927, -5.527, -5.911], [-1.97, 1.398, -5.899], [-3.933, 0.05, -5.882], [-5.892, -4.181, -5.918], [-3.935, -11.061, -5.863], [-1.961, -4.19, -5.886], [-7.861, -6.951, -3.931], [-5.896, 2.732, -3.931], [-7.861, -1.39, -3.931], [-9.826, -2.83, -3.931], [-3.93, -6.951, -3.931], [-5.896, -8.391, -3.931], [-3.93, -1.39, -3.931], [-5.896, -2.83, -3.931], [-7.861, 4.171, -3.931], [-1.965, -2.83, -3.931], [-7.861, -5.512, -1.965], [-5.896, 1.39, -1.965], [-7.861, 0.049, -1.965], [-9.826, -4.171, -1.965], [-3.93, -5.512, -1.965], [-1.965, 1.39, -1.965], [-3.93, 0.049, -1.965], [-5.896, -4.171, -1.965], [-3.93, -11.073, -1.965], [-1.965, -4.171, -1.965], [-7.861, -6.951, 0.0], [-5.896, 2.732, 0.0], [-7.861, -1.39, 0.0], [-9.826, -2.83, 0.0], [-3.93, -6.951, 0.0], [-5.896, -8.391, 0.0], [-3.93, -1.39, 0.0], [-5.896, -2.83, 0.0], [-7.861, 4.171, 0.0], [-1.965, -2.83, 0.0], [-7.861, -5.512, 1.965], [-5.896, 1.39, 1.965], [-7.861, 0.049, 1.965], [-9.826, -4.171, 1.965], [-3.93, -5.512, 1.965], [-1.965, 1.39, 1.965], [-3.93, 0.049, 1.965], [-5.896, -4.171, 1.965], [-3.93, -11.073, 1.965], [-1.965, -4.171, 1.965], [-7.861, -6.951, 3.931], [-5.896, 2.732, 3.931], [-7.861, -1.39, 3.931], [-9.826, -2.83, 3.931], [-3.93, -6.951, 3.931], [-5.896, -8.391, 3.931], [-3.93, -1.39, 3.931], [-5.896, -2.83, 3.931], [-7.861, 4.171, 3.931], [-1.965, -2.83, 3.931], [-7.862, -5.503, 5.864], [-5.892, 1.379, 5.891], [-7.861, 0.039, 5.903], [-9.836, -4.172, 5.892], [-3.939, -5.507, 5.895], [-1.961, 1.385, 5.886], [-3.925, 0.042, 5.894], [-5.902, -4.166, 5.898], [-3.932, -11.086, 5.904], [-1.966, -4.178, 5.905], [-7.852, -6.946, 7.802], [-3.927, -1.416, 7.845], [-7.869, -1.411, 7.866], [-7.859, 4.138, 7.865], [-3.948, -6.919, 7.878], [-9.866, -2.801, 7.835], [-5.885, 2.729, 7.848], [-5.883, -8.397, 7.846], [-5.888, -2.832, 7.875], [-1.965, -2.862, 7.894], [-7.892, -5.354, 9.641], [-3.939, 0.011, 9.801], [-7.855, 0.044, 9.813], [-7.824, 5.522, 9.862], [-1.954, 1.282, 9.748], [-3.945, -5.515, 9.884], [-9.881, -4.128, 9.791], [-5.899, 1.352, 9.796], [-5.874, -4.139, 9.874], [-1.948, -4.191, 9.89], [-7.963, -6.962, 11.38], [-6.032, -8.406, 11.569], [-3.858, -1.399, 11.772], [-7.827, -1.409, 11.772], [-9.824, -2.812, 11.785], [-4.033, -7.042, 11.804], [-5.874, 2.627, 11.794], [-1.906, -2.83, 11.859], [-7.774, 4.192, 11.942], [-5.864, -2.859, 11.927], [-7.73, -6.183, 13.561], [-11.708, -5.103, 13.679], [-2.918, 2.263, 13.808], [-5.19, 1.464, 13.882], [-3.377, -0.524, 13.985], [-9.618, -3.838, 13.958], [-4.569, -6.397, 14.079], [-7.634, -0.894, 14.101], [-2.275, -3.642, 14.109], [-5.95, -3.663, 14.257], [-5.468, -9.804, 15.438], [-7.912, -4.645, 15.471], [-4.037, -2.809, 15.532], [-5.478, -0.345, 15.533], [-6.58, -7.228, 15.557], [-2.734, -5.401, 15.598], [-6.664, 2.141, 15.603], [-9.326, -2.172, 15.639], [-7.981, 4.483, 15.756], [-10.608, -4.443, 16.261], [-5.327, -5.019, 16.346], [-6.663, -2.5, 16.347], [-1.429, -3.155, 16.348], [-9.292, -6.858, 16.393], [-4.083, 1.806, 16.368], [-4.059, -7.574, 16.404], [-2.731, -0.702, 16.464], [-7.998, -0.013, 16.468], [-8.641, -3.479, 17.875], [-7.319, -5.926, 17.882], [-3.395, -4.07, 17.889], [-6.029, -8.438, 17.918], [-4.736, -1.625, 17.956], [-5.99, 0.859, 17.912], [-0.749, 0.246, 17.944], [-9.977, -0.998, 18.041], [-7.293, 3.325, 18.03], [-6.016, -3.78, 18.715], [-9.955, -5.624, 18.718], [-4.711, -6.269, 18.724], [-4.7, 3.023, 18.729], [-3.396, 0.545, 18.749], [-3.36, -8.737, 18.735], [-2.072, -1.942, 18.767], [-7.326, -1.304, 18.757], [-8.649, 1.177, 18.775], [-9.278, -2.244, 20.35], [-7.98, 4.577, 20.363], [-7.977, -4.721, 20.318], [-6.659, 2.087, 20.36], [-6.669, -7.175, 20.321], [-2.756, -5.321, 20.348], [-5.355, -0.388, 20.343], [-5.362, -9.632, 20.347], [-4.05, -2.86, 20.342], [-10.601, -4.396, 21.149], [-1.427, -3.16, 21.156], [-9.293, -6.868, 21.151], [-7.988, -0.08, 21.157], [-4.046, 1.786, 21.156], [-4.043, -7.477, 21.157], [-6.663, -2.559, 21.142], [-2.745, -0.685, 21.151], [-5.37, -5.02, 21.139], [-8.632, -3.476, 22.751], [-7.331, 3.327, 22.755], [-7.328, -5.946, 22.75], [-6.01, 0.839, 22.747], [-6.014, -8.4, 22.756], [-9.935, -1.001, 22.749], [-4.698, -1.622, 22.758], [-0.77, 0.248, 22.759], [-3.389, -4.081, 22.765], [-9.955, -5.635, 23.57], [-8.636, 1.165, 23.545], [-4.709, 3.015, 23.556], [-7.317, -1.328, 23.56], [-3.391, 0.55, 23.573], [-3.402, -8.719, 23.567], [-6.009, -3.786, 23.567], [-2.084, -1.902, 23.569], [-4.702, -6.242, 23.56]]}}], "notes_on_the_results": {"notes": ["the search could add or remove atoms at the chemical potentials given, as if from a reservoir, and the interface energy includes what that gained; had the two crystals been their only source, with pure elements left over or the alloy's proportions shifted, the same cells would give 1.43 J/m², or less if those elements reacted in turn"]}, "run_times": ["structure search with the learned potential PET-MAD, 6 runs (149 to 260 atoms): 762 to 1,731 s each on 16 vCPUs (AMD EPYC).", "r²SCAN relaxation in our DFT code, 2 runs (205 to 260 atoms): 376 to 663 s each on 60 vCPUs (AMD EPYC).", "r²SCAN single point in our DFT code (205 atoms): 447 s on 60 vCPUs (AMD EPYC).", "r²SCAN single point in our DFT code (260 atoms): 403 s on 60 vCPUs (AMD EPYC)."]}